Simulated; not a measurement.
{"formula": "CaGeN2", "space_group": "I-42d", "property": "shifts of the vibrations at Γ with pressure", "method": {"name": "harmonic modes at Γ, from force constants by perturbation theory in r²SCAN, in cells with 2% less and more volume, with the shape and atoms relaxed", "program": "The DFT code, with our own scripts for the modes and their slopes", "known_error": "In our tests on 14 insulators without moments, half of 62 measured slopes, all under 10 cm⁻¹ per GPa, were met within 0.4, and nine in ten within 1.1."}, "notes": ["A Grüneisen parameter is −d ln ν/d ln V, and a slope is that times the frequency over the bulk modulus, both at zero pressure and 0 K.", "In our tests, two codes' Grüneisen parameters differed by up to 0.15 for lines above 170 cm⁻¹, and mostly by up to 0.4 for those from 90 to 150, and none under 90 was compared. For a line near 90 cm⁻¹ that pressure softens fast, they were −5.9 and −4.4.", "Polar modes are taken at their transverse frequencies.", "Wavevectors q are in the reciprocal axes of the conventional cell.", "The remaining notes are on the crystal's structure and ground state.", "A real form can lie above another if it is made at high pressure or temperature. DFT can also misrank two forms, as r²SCAN puts rutile above anatase, and hcp Co above bcc.", "The gap in r²SCAN is typically 20 to 30% too narrow, by our tests."], "caution": "Some of these results are doubtful; see the notes after them.", "values": {"highest_mode_slope_cm-1_per_GPa": 5.9, "highest_mode_gruneisen_parameter": 0.84, "least_gruneisen_parameter_of_modes_from_50_cm-1": -0.27, "modes": [{"frequency_cm-1": 145, "symmetry": "B2", "allowed_in": "Raman and infrared", "gruneisen_parameter": 2.7, "slope_cm-1_per_GPa": 3.6, "kinetic_energy_and_motion": "Ca 71%, Ge 16%"}, {"frequency_cm-1": 189, "symmetry": "B1", "allowed_in": "Raman", "gruneisen_parameter": 0.79, "slope_cm-1_per_GPa": 1.3, "kinetic_energy_and_motion": "Ca 100%"}, {"frequency_cm-1": 239, "symmetry": "E", "allowed_in": "Raman and infrared", "gruneisen_parameter": 1.3, "slope_cm-1_per_GPa": 2.8, "kinetic_energy_and_motion": "Ca 63%, Ge 28%"}, {"frequency_cm-1": 262, "symmetry": "E", "allowed_in": "Raman and infrared", "gruneisen_parameter": 0.7, "slope_cm-1_per_GPa": 1.7, "kinetic_energy_and_motion": "Ca 79%, N 17%"}, {"frequency_cm-1": 287, "symmetry": "E", "allowed_in": "Raman and infrared", "gruneisen_parameter": 1.42, "slope_cm-1_per_GPa": 3.7, "kinetic_energy_and_motion": "N 71%, Ca 24%"}, {"frequency_cm-1": 303, "symmetry": "E", "allowed_in": "Raman and infrared", "gruneisen_parameter": 0.65, "slope_cm-1_per_GPa": 1.8, "kinetic_energy_and_motion": "Ge 84%"}, {"frequency_cm-1": 304, "symmetry": "B1", "allowed_in": "Raman", "gruneisen_parameter": 0.13, "slope_cm-1_per_GPa": 0.4, "kinetic_energy_and_motion": "Ge 98%"}, {"frequency_cm-1": 330, "symmetry": "A2", "allowed_in": "neither Raman nor infrared", "gruneisen_parameter": -0.27, "slope_cm-1_per_GPa": -0.8, "kinetic_energy_and_motion": "N 100%"}, {"frequency_cm-1": 355, "symmetry": "B2", "allowed_in": "Raman and infrared", "gruneisen_parameter": 0.18, "slope_cm-1_per_GPa": 0.6, "kinetic_energy_and_motion": "N 73%, Ge 26%"}, {"frequency_cm-1": 541, "symmetry": "A1", "allowed_in": "Raman", "gruneisen_parameter": 1.11, "slope_cm-1_per_GPa": 5.4, "kinetic_energy_and_motion": "N 100%"}, {"frequency_cm-1": 559, "symmetry": "E", "allowed_in": "Raman and infrared", "gruneisen_parameter": 1.04, "slope_cm-1_per_GPa": 5.2, "kinetic_energy_and_motion": "N 78%, Ge 21%; stretches Ge–N"}, {"frequency_cm-1": 623, "symmetry": "B1", "allowed_in": "Raman", "gruneisen_parameter": 1.03, "slope_cm-1_per_GPa": 5.8, "kinetic_energy_and_motion": "N 98%"}, {"frequency_cm-1": 703, "symmetry": "B2", "allowed_in": "Raman and infrared", "gruneisen_parameter": 0.85, "slope_cm-1_per_GPa": 5.4, "kinetic_energy_and_motion": "N 94%; stretches Ge–N"}, {"frequency_cm-1": 752, "symmetry": "E", "allowed_in": "Raman and infrared", "gruneisen_parameter": 1.02, "slope_cm-1_per_GPa": 6.9, "kinetic_energy_and_motion": "N 94%; stretches Ge–N"}, {"frequency_cm-1": 785, "symmetry": "A2", "allowed_in": "neither Raman nor infrared", "gruneisen_parameter": 0.84, "slope_cm-1_per_GPa": 5.9, "kinetic_energy_and_motion": "N 100%; stretches Ge–N"}], "bulk_modulus_GPa": 111, "percent_change_of_axes_for_1_percent_of_volume": {"a": 0.08, "c": 0.85}}, "structure": {"cell": {"a": 5.419, "c": 7.157}, "sites": [["Ca", "4a", 0, 0, 0], ["Ge", "4b", 0, 0, 0.5], ["N", "8d", 0.3295, 0.25, 0.125]], "relaxed_in": "r²SCAN", "starting_structure": "a calculated one from the Materials Project"}, "ground_state": {"method": "r²SCAN", "program": "dft", "energy_above_hull_meV_per_atom": 7, "magnetic_order": "none"}, "notes_on_the_results": {"notes": ["Its harmonic spectrum, by frozen waves, has a mode of 39i cm⁻¹ at the zone-boundary point q = (0, 0, 1), so the crystal may distort at 0 K, and all of this is for the undistorted structure.", "The remaining notes are on the crystal's structure and ground state.", "The crystal lies 7 meV per atom above another structure of this formula, one from our own calculations in space group Pca2_1."]}, "run_times": {"this_property": ["r²SCAN relaxation in a fixed cell, 5 runs (8 atoms, 7×7×7 k-mesh): from 8 s (1 step) to 21 s (3 steps) on 4 vCPUs, summing to 71 s.", "r²SCAN DFPT Γ-point phonons with their ground state, 3 runs (8 atoms, 5×5×5 k-mesh): 11 to 14 s each on 16 vCPUs (AMD EPYC), summing to 38 s.", "Together these used 15 vCPU-minutes."]}}